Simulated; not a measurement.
{"formula": "Sn(SeO3)2", "space_group": "P2_1/c", "property": "point defect", "of": {"defect": "O vacancy", "site": ["O", "4e", 0.2782, 0.1567, 0.1984]}, "method": {"name": "r²SCAN supercell at one k-point, searched from several starting structures in PBEsol, corrected for its size, and set against HSE06's band edges", "program": "VASP 6.6.1, with our DFT code for the band edges and the permittivity, and pydefect 0.10.1 for the correction", "known_error": "Seven anion vacancies' levels were 0.6 eV from measured ones on average; formation energies were 0.5 eV off for Schottky and Frenkel pairs, nearly all in halides, and a like calculation of neutral oxygen vacancies was 0.8 eV off."}, "notes": ["The remaining notes are on the crystal's structure and ground state.", "The gap in r²SCAN is typically 20 to 30% too narrow, by our tests."], "caution": "Some of these results are doubtful; see the notes after them.", "values": {"host_band_gap_eV": 4.95, "stable_charges": [2, 1, 0, -1, -2], "transition_levels": [{"charges": "+2/+1", "above_valence_band_eV": 1.75, "below_conduction_band_eV": 3.2}, {"charges": "+1/0", "above_valence_band_eV": 2.09, "below_conduction_band_eV": 2.86}, {"charges": "0/-1", "above_valence_band_eV": 3.83, "below_conduction_band_eV": 1.12}, {"charges": "-1/-2", "above_valence_band_eV": 3.97, "below_conduction_band_eV": 0.98}], "formation_energy_with_fermi_level_at_valence_band_top_eV": {"+2": -2.15, "+1": -0.4, "0": 1.69, "-1": 5.52, "-2": 9.49}, "formation_energy_with_fermi_level_in_mid_gap_eV": 1.69, "growth_for_these_energies": {"favours_the_defect": "most", "chemical_potentials_from_elements_at_0_K_eV": {"O": -1.16}, "in_equilibrium_with": ["elemental Se", "solid SnO₂ from the Materials Project"]}, "opposite_growth": {"chemical_potentials_from_elements_at_0_K_eV": {"O": -1.1}, "in_equilibrium_with": ["O₂ gas at 1000 K and 1 bar"], "adds_to_formation_energy_eV": 0.05}, "unpaired_electrons": {"+2": 0, "+1": 1, "0": 0, "-1": 1, "-2": 0}, "capture_of_a_carrier": {"charge_before": 1, "captures": "electron", "zero_phonon_line_eV": 2.86, "relaxation_energy_eV": 1.25, "mean_phonon_energy_meV": 52, "huang_rhys_factor": null, "classical_barrier_to_nonradiative_capture_eV": 0.52, "emission_peak_if_radiative_eV": 1.61, "emission_width_at_300_K_eV": 0.68}}, "structure": {"cell": {"a": 4.811, "b": 8.594, "c": 7.036, "beta": 111.43}, "sites": [["Sn", "2a", 0, 0, 0], ["Se", "4e", 0.3616, 0.1509, 0.6883], ["O", "4e", 0.0827, 0.0646, 0.7433], ["O", "4e", 0.2782, 0.1567, 0.1984], ["O", "4e", 0.3493, 0.6538, 0.5794]], "relaxed_in": "r²SCAN", "starting_structure": "a calculated one from the Materials Project"}, "ground_state": {"method": "r²SCAN", "program": "our DFT code", "energy_above_hull_meV_per_atom": 0, "magnetic_order": "none"}, "notes_on_the_results": {"notes": ["Charges from +2 to −2 were calculated, in a supercell of 54 atoms whose images lie 9.6 Å apart. There, at one mean-value k-point, away from Γ, VASP relaxed 16 defect structures with PBEsol, and then, with r²SCAN, the best at each charge that the defect held. A relaxation stops, often at its first step in the second functional, once it is predicted to gain under 4 meV more in the first or 8 meV in the second, and that gain is counted. One that runs out of steps may have up to 50 meV left. The size correction (after Kumagai and Oba) uses a static permittivity of 5.3 to 12.5 by axis. Of two sites it is on the one that is lowest at a charge of +2, by 0.01 eV in PBEsol. Its other charges were started only there, and on another site its levels may differ.", "Aligned by the mean electrostatic potential, HSE06's valence-band top lies 0.61 eV below r²SCAN's, and its conduction-band bottom 0.33 eV above r²SCAN's, whose gap is 4.01 eV with the supercell's settings. These values leave out spin–orbit coupling, which hardly changes the ground state's gap. Unless it is said below, a deep level stays put while those edges move, so its depth changes by that edge's shift.", "At a charge of +2, its nearest Se (at first 1.71 Å away) moves about 0.95 Å outwards, and its nearest Sn (at first 2.05 Å away) moves about 0.25 Å outwards. At a charge of +1, with one unpaired electron and 76% of the atoms' spin on one Se and one O, its nearest Se (at first 1.71 Å away) moves about 0.1 Å outwards, and its nearest Sn (at first 2.05 Å away) moves about 0.2 Å outwards. At a charge of 0, its nearest Se (at first 1.71 Å away) moves about 0.2 Å inwards, and its nearest Sn (at first 2.05 Å away) moves about 0.15 Å inwards. At a charge of −1, with one unpaired electron and 58% of the atoms' spin on one Sn and one Se, its nearest Se (at first 1.71 Å away) moves by under 0.05 Å on average, and its nearest Sn (at first 2.05 Å away) moves about 0.2 Å inwards. At a charge of −2, its nearest Se (at first 1.71 Å away) moves about 0.3 Å outwards, and its nearest Sn (at first 2.05 Å away) moves about 0.3 Å inwards.", "At a charge of +1 the defect can capture an electron from the conduction-band bottom, which frees 2.86 eV. The atoms then move, by 6.5 amu^½ Å in mass-weighted distance, and give 1.25 eV to phonons, so the emission peaks at 1.61 eV. Of that relaxation, 0.35 eV is the correction for the cell's size, mostly for the ions' polarisation beyond it. The motion and its forces are only those within the cell. By the forces that set off that motion, the phonons' mean energy is 52 meV, and so the Huang–Rhys factor is 24. That makes the band 0.60 eV wide at half its height in the cold, and 0.68 eV at 300 K. The two states' parabolas cross 0.52 eV up, which is the classical barrier to capture without light. Any error in HSE06's gap passes into these energies. Stiff modes rule the phonons' mean energy, and far softer ones the atoms' motion, so that Huang–Rhys factor can't be trusted. The electron is taken from its band's edge, though by this method it first traps itself in this crystal, by 0.60 eV, which would lower the zero-phonon line by as much. In our tests in GaN, this method's emission peaks were 0.15 to 0.9 eV too low.", "It didn't settle on every site, so a lower one may have been missed.", "O₂ is taken as no richer than at 1000 K and 1 bar, and all else is at 0 K. With the Fermi level less than 1.07 eV above the valence-band top, or less than 0.21 eV below the conduction-band bottom, its energy is below zero, so it would form until it had pushed the Fermi level back.", "The charge −1 is stable by only 0.07 eV, which is within this method's error, so it may not be stable at all. HSE06 often makes so wide a gap too narrow, by a few tenths of an eV or, in the widest, by over 2 eV, so levels may lie further from one edge or both than is given, and one just inside the true gap may be missed. The edges' error also passes into the formation energies of charged states, and of those with a shallow or localised carrier.", "Another form of this crystal is 3 meV per atom lower, so this one may be unstable to a distortion that this supercell can't hold."]}, "run_times": {"this_property": ["Our DFT code, r²SCAN single point (18 atoms, 40 k-points): 13 s on 4 vCPUs (AMD EPYC).", "Our DFT code, HSE06 single point with band energies (18 atoms, 24 k-points, bands at 2 k-points): 61 s on 16 vCPUs (AMD EPYC).", "Our DFT code, r²SCAN single point with band energies (18 atoms, 72 k-points, bands at 4 k-points): 25 s on 4 vCPUs (AMD EPYC).", "Our DFT code, r²SCAN DFPT Γ-point phonons, permittivity and Born charges with their ground state (18 atoms, 40 k-points, further k-points of its own for the field's response): 45 s on 16 vCPUs (AMD EPYC).", "pydefect, finite-size charge corrections, 17 runs: 2 to 3 s each on 4 vCPUs, summing to 37 s.", "Its runs, timed or not, include those on the perfect crystal, and any on an element, but not those behind its hull of competing phases."]}}